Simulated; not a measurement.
{"material": "amorphous Hf₅₆La₄₄ oxynitride with 24% N", "nominal_atomic_percent": {"Hf": 21.63, "La": 16.99, "N": 14.73, "O": 46.65}, "how_its_cells_were_made": "The learned potential PET-MAD-S 1.6 cooled 6 melts of about 101 atoms (starting temperature 4400 to 4500 K) at 97 to 99 K/ps, with its pressure corrected to DFT's, to 45% of their starting temperature, and then to 300 K in a few ps. VASP, in r²SCAN+rVV10 without spin, then relaxed each glass's atoms and volume at 0 K. Springs kept the hot anions from pairing. So fast a quench leaves more disorder than a real glass has, and the composition may really crystallise or unmix.", "cells": 6, "density": {"method": "The volume that VASP's r²SCAN+rVV10 gave after the learned potential's quench.", "known_error": "It was 4% from the measured density (root mean square) in 45 oxide glasses and dense films.", "g_per_cm3": 8.0}, "thermal_conductivity": {"method": "Calculated by the harmonic theory of Allen and Feldman, in r²SCAN+rVV10 without spin, by our plane-wave PAW DFT code. That relaxed each cell's atoms again at its volume, to 0.003 eV/Å, and found its force constants by perturbation theory, at 500 eV and Γ. They were interpolated to 4×4×4 wavevectors, with the long-ranged forces of the Born charges. A mode's diffusivity sums its couplings to the others by the heat flux, and we gave that sum's delta function a Gaussian's standard deviation of 0.92 to 0.94 meV, which is four spacings of the lower half of the modes. The modes have Bose–Einstein statistics, and the structure is frozen at every temperature. Anharmonicity, the long free paths of sound waves, any electrons' heat and a film's interfaces are left out.", "known_error": "It usually reads low, and it failed its check on films. For about 55 bulk oxide glasses at room temperature, it gave a median 0.8 of the measured value, and 0.65 to 1.1 for eight in ten. About a quarter of those were measured as diffusivities, which we multiplied by our own heat capacities. For 19 oxide and nitride films the median was 0.8 too, but that range was 0.5 to 1.6, and it predicted the changes between one laboratory's films no better than assuming none. In–Zn and In–Ga–Zn oxides read 0.45 to 0.75, and no oxide of Hf or Zr could be checked. Other temperatures are nearly unchecked, and the cold values can be much lower still, as Si₃N₄'s was at 100 K.", "numerical_tests": "In tests on three to fourteen oxide cells each, other k-points, a higher cutoff or HSE06 moved the value at 300 K by under 2%. Twice the atoms moved Al₂O₃'s by 2%, and SiO₂'s by −1 ± 8%. VASP's force constants, with our own sum, agreed within 3% in two cells.", "at_300_k_w_per_m_k": 0.749, "its_standard_error_over_the_cells": 0.01, "by_cell_at_300_k_w_per_m_k": {"1": 0.712, "2": 0.797, "3": 0.73, "4": 0.761, "5": 0.766, "6": 0.728}, "thermal_diffusivity_at_300_k_mm2_per_s": 0.336, "by_temperature_w_per_m_k": {"100 K": 0.408, "150 K": 0.542, "200 K": 0.637, "250 K": 0.703, "300 K": 0.749, "400 K": 0.804, "500 K": 0.834, "600 K": 0.851}}, "minimum_thermal_conductivity": {"method": "Cahill and Pohl's formula, for comparison, with the speeds of sound from Voigt's averages of VASP's r²SCAN+rVV10 elastic constants. For those a learned potential proposed how the ions follow a strain.", "known_error": "For about 75 oxides and nitrides, the value at 300 K was a median 1.0 times the measured one, and 0.7 to 1.6 for eight in ten. Such cells' Young's moduli average about a fifth under the measured ones, so the speeds are probably a tenth low.", "longitudinal_and_transverse_speeds_km_per_s": [4.46, 2.24], "at_300_k_w_per_m_k": 0.76, "at_high_temperature_w_per_m_k": 0.82}, "thermodynamics": {"method": "Our harmonic sums over the same r²SCAN+rVV10 modes of our DFT code, at constant volume.", "known_error": "They weren't checked against measurements. They leave out anharmonicity, expansion, the glass transition and the configurational entropy.", "heat_capacity_j_per_g_k": {"100 K": 0.133, "150 K": 0.188, "200 K": 0.229, "250 K": 0.258, "300 K": 0.278, "400 K": 0.304, "500 K": 0.318, "600 K": 0.326}, "vibrational_entropy_at_300_k_j_per_k_and_mole_of_atoms": 23.5, "zero_point_energy_mev_per_atom": 59.1}, "vibrations": {"method": "Our sums over the same harmonic r²SCAN+rVV10 modes and Allen–Feldman diffusivities of our DFT code, with the cells pooled. A participation ratio is 1 where all atoms share a mode's energy equally.", "known_error": "They weren't checked against measurements. In four cells of various glasses, VASP's wavenumbers agreed within about 5 cm⁻¹ (root mean square). So small a cell describes the lowest band poorly, and overstates a localised mode's participation ratio.", "columns": ["per cent of the modes", "their mean diffusivity in mm²/s", "per cent of the conductivity at 300 K", "their mean participation ratio at Γ", "per cent of the infrared intensity at Γ, by the Born charges of every cell"], "by_wavenumber_per_cm": {"0 to 50": [2.8, 0.677, 7.0, 0.22, 0.2], "50 to 100": [10.9, 0.461, 18.4, 0.27, 1.3], "100 to 150": [12.7, 0.388, 17.7, 0.29, 2.7], "150 to 200": [10.5, 0.309, 11.4, 0.33, 4.5], "200 to 250": [8.1, 0.211, 5.7, 0.33, 7.2], "250 to 300": [7.3, 0.257, 6.1, 0.28, 14.8], "300 to 350": [7.3, 0.32, 7.1, 0.29, 20.0], "350 to 400": [7.1, 0.331, 6.7, 0.3, 14.0], "400 to 450": [6.6, 0.311, 5.4, 0.3, 8.6], "450 to 500": [6.2, 0.305, 4.6, 0.27, 7.9], "500 to 550": [5.7, 0.31, 4.0, 0.26, 6.3], "550 to 600": [4.7, 0.292, 2.8, 0.26, 4.8], "600 to 650": [3.0, 0.271, 1.5, 0.21, 2.7], "650 to 700": [2.6, 0.203, 0.9, 0.16, 1.4], "700 to 750": [2.3, 0.143, 0.5, 0.12, 1.5], "750 to 800": [1.4, 0.069, 0.1, 0.07, 1.0], "800 to 850": [0.8, 0.026, 0.0, 0.03, 0.8], "850 to 900": [0.1, 0.052, 0.0, 0.02, 0.2]}}, "dielectric_response": {"method": "Perturbation theory in r²SCAN+rVV10 by our DFT code, on a shifted 2×2×2 mesh, with the ions' part from the harmonic modes at Γ. One soft mode can dominate that part in a cell, so these are medians over every cell.", "known_error": "These weren't themselves checked against measurements. In 356 oxide cells both constants were a median 2% above those of a method in VASP, whose static constant erred by about 25% against measured oxides. That one was 1.6 to 1.8 times too high for five of nine films with much La or Zr, and only 0.4 to 0.6 of the four highest measured constants, those of Nb₂O₅, SrTa₂O₆, LaLuO₃ and a bismuth borate.", "electronic_dielectric_constant": 4.91, "static_dielectric_constant": 24.2, "mean_born_charges_e": {"Hf": 4.62, "La": 4.21, "N": -3.2, "O": -2.66}}, "run_times": ["r²SCAN+rVV10 relaxation, perturbation theory with a field and Allen–Feldman sums in our DFT code, 6 runs (101 atoms): 882 to 1,076 s each on 16 vCPUs (AMD EPYC)."]}